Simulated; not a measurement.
{"formula": "SmVO4", "space_group": "I4_1/a", "property": "lattice thermal conductivity", "of": {"temperature_K": 600}, "method": {"name": "the phonons' Boltzmann equation with three-phonon, four-phonon and isotope scattering, and wave-like tunnelling between branches, on forces from r²SCAN", "program": "Our DFT code, phono3py 4.13 and FourPhonon 1.3, with our own scripts for the force constants", "known_error": "In our test of r²SCAN near 300 K on 44 crystals that are bonded in three dimensions, it lay typically 13% above single crystals' measured values and 50% above polycrystals', and one in ten was off by a factor of 2."}, "notes": ["The crystal is taken as perfectly ordered, and any mixing of its elements on one kind of site, as in a solid solution, would usually lower the conductivity, and greatly if their masses differ widely.", "The conductivity is a mean over directions, for the perfect lattice as it is at 0 K, whether or not that survives to this temperature.", "The force constants were fitted to the forces in 118 randomly displaced supercells, with Born charges found by perturbation theory in our DFT code with r²SCAN.", "The strongest bonds set the cubic forces' share, which says little of a loosely held atom.", "The carriers' medians are weighted by the heat that each mode carries, and that of the free path needn't be the product of the other two. These medians follow whichever modes still carry the heat, so more scattering can raise them.", "Branches are counted from the lowest at each wavevector.", "The phonons' mesh has 810 wavevectors, and a listed mode's share of the heat is that of all its equivalent wavevectors together. The modes nearest Γ also stand for the longer waves that the mesh misses, so their shares, and those of the lowest frequencies, depend on the mesh.", "Tunnelling between branches is in the conductivity, and is left out of the shares of the heat and of the medians.", "The 4f levels of Sm, which scatter phonons and hold heat in a real crystal, are left out.", "Wavevectors q are in the reciprocal axes of the conventional cell.", "Our tests of these vibrations against measurement had no crystal with a partly filled 4f shell in the core.", "The remaining notes are on the crystal's structure and ground state.", "A real form can lie above another if it is made at high pressure or temperature. DFT can also misrank two forms, as r²SCAN puts rutile above anatase, and hcp Co above bcc.", "Sm is calculated as trivalent, with its 4f electrons held in the core, so their moment and levels are left out. Its PAW file is pslibrary's, regenerated with an added f projector that was set by agreement with VASP.", "Sm's empty 4f level may really lie below the conduction band, and narrow the gap.", "The gap in r²SCAN is usually too narrow, unless a real 4f level lies inside it."], "values": {"conductivity_W_per_m_K": 3.5, "conductivity_by_axis_W_per_m_K": {"a": 3.8, "b": 3.8, "c": 3.1}, "isotopically_pure_conductivity_W_per_m_K": 3.6, "conductivity_in_100_nm_grains_W_per_m_K": 2.9, "conductivity_by_axis_within_one_100_nm_grain_W_per_m_K": {"a": 3.1, "b": 3.1, "c": 2.5}, "frequency_below_which_heat_is_carried_in_100_nm_grains_cm-1": {"50%": 81, "90%": 321}, "percent_of_heat_by_the_lowest_three_branches_in_100_nm_grains": 65, "lattice_thermal_diffusivity_mm2_per_s": 1.2, "isochoric_heat_capacity_MJ_per_m3_K": 3.05, "heat_carriers": {"median_free_path_nm": 15, "median_speed_km_per_s": 3.0, "median_lifetime_ps": 3.9, "percent_of_heat_capacity_that_carries_half_the_heat": 0.93}, "frequency_below_which_heat_is_carried_cm-1": {"50%": 67, "90%": 271}, "percent_of_heat_by_frequency_cm-1": {"0 to 50": 35, "50 to 100": 34, "100 to 150": 11, "150 to 200": 5, "200 to 250": 3, "250 to 300": 3, "300 to 350": 2, "350 to 400": 1, "400 to 450": 2, "over 450": 4}, "percent_of_heat_by_branch": {"1": 27, "2": 24, "3": 21, "4": 3, "5": 4, "6": 3, "7 to 36": 19}, "modes_that_carry_the_most_heat": [{"branch": 3, "at": "q = (1/9, 0, 0)", "equivalent_wavevectors": 4, "frequency_cm-1": 46, "speed_km_per_s": 6.4, "lifetime_ps": 12, "percent_of_heat": 4.6}, {"branch": 2, "at": "q = (1/9, 0, 0)", "equivalent_wavevectors": 4, "frequency_cm-1": 25, "speed_km_per_s": 4.3, "lifetime_ps": 23, "percent_of_heat": 3.9}, {"branch": 3, "at": "q = (1/9, 0, 1/5)", "equivalent_wavevectors": 8, "frequency_cm-1": 57, "speed_km_per_s": 6.0, "lifetime_ps": 6.3, "percent_of_heat": 3.2}, {"branch": 1, "at": "q = (1/9, 0, 1/5)", "equivalent_wavevectors": 8, "frequency_cm-1": 28, "speed_km_per_s": 3.0, "lifetime_ps": 24, "percent_of_heat": 3.0}, {"branch": 1, "at": "q = (1/9, 1/9, 0)", "equivalent_wavevectors": 4, "frequency_cm-1": 30, "speed_km_per_s": 3.8, "lifetime_ps": 27, "percent_of_heat": 2.9}, {"branch": 3, "at": "q = (0, 0, 1/5)", "equivalent_wavevectors": 2, "frequency_cm-1": 35, "speed_km_per_s": 6.0, "lifetime_ps": 24, "percent_of_heat": 2.8}, {"branch": 2, "at": "q = (1/9, 0, 1/5)", "equivalent_wavevectors": 8, "frequency_cm-1": 33, "speed_km_per_s": 3.6, "lifetime_ps": 14, "percent_of_heat": 2.6}, {"branch": 1, "at": "q = (1/9, 0, 0)", "equivalent_wavevectors": 4, "frequency_cm-1": 23, "speed_km_per_s": 3.2, "lifetime_ps": 22, "percent_of_heat": 2.0}], "heat_capacity_weighted_anharmonic_linewidth_percent_of_frequency": 3.4, "cubic_forces_at_classical_thermal_displacements_percent_of_harmonic": 20, "four_phonon_percent_of_heat_carrying_phonons_scattering": 7, "tunnelling_percent_of_conductivity": 14}, "structure": {"origin_choice": 2, "cell": {"a": 5.095, "c": 11.484}, "sites": [["Sm", "4a", 0, 0.25, 0.125], ["V", "4b", 0, 0.25, 0.625], ["O", "16f", 0.138, 0.0009, 0.2957]], "relaxed_in": "r²SCAN", "starting_structure": "a calculated one from the Materials Project"}, "ground_state": {"method": "r²SCAN", "program": "our DFT code", "energy_above_hull_meV_per_atom": 21, "magnetic_order_without_4f_moments": "none"}, "notes_on_the_results": {"notes": ["The conductivity would be 7% higher without four-phonon scattering, and unchanged in the relaxation-time approximation.", "Our own correction for the longest sound waves, which phono3py's mesh samples poorly, gives 11% of the conductivity.", "The grains' walls are taken to scatter every phonon. The conductivity in grains includes 0.50 W/(m K) of tunnelling, which was calculated again with the walls' scattering added to the modes' widths. The values by axis within one grain include tunnelling.", "Tunnelling isn't calculated again for the mean values without four-phonon scattering and with one isotope of each element, but is held at 0.50 W/(m K).", "By the fitted force constants, the lowest optical mode at Γ is 116 cm⁻¹, moving the atoms mostly perpendicular to c, with 92% of its kinetic energy on Sm; and the lowest mode of the waves that double the cell, at the zone-boundary point q = (0, 0, 1), is 76 cm⁻¹, moving the atoms mostly perpendicular to c, with 70% of its kinetic energy on Sm, 16% on O and 13% on V. A mode can be low because its atoms are heavy, so these shares needn't show which atom is held most loosely.", "A separate calculation of its harmonic spectrum, by frozen waves, found no imaginary mode at its own wavevectors.", "The remaining notes are on the crystal's structure and ground state.", "The crystal lies 21 meV per atom above another structure of this formula, a measured one (COD 1527826) in space group I4_1/amd."]}, "run_times": {"this_property": ["Drawing of randomly displaced supercells: 2 s on 4 vCPUs (Intel Xeon).", "Our DFT code, r²SCAN single point, 44 runs: from 7 s (60 atoms, 6 k-points) to 16 s (60 atoms, 2×2×2 k-mesh) on 16 vCPUs (AMD EPYC), summing to 8.1 min.", "Our DFT code, r²SCAN single point, 78 runs: from 9 s (36 atoms, 2×2×2 k-mesh) to 25 s (48 atoms, 2×2×2 k-mesh) on 4 vCPUs (AMD EPYC), summing to 24 min.", "Our DFT code, r²SCAN DFPT permittivity and Born charges with their ground state (12 atoms, 75 k-points): 43 s on 16 vCPUs (AMD EPYC).", "phono3py and FourPhonon, phonon Boltzmann transport with three-phonon scattering and randomly sampled four-phonon processes, after a fit of force constants to given forces (12 atoms, 810 three-phonon q-points): 2.9 min on 16 vCPUs (AMD EPYC).", "Together these used 4.7 vCPU-hours."]}}